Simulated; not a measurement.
{"formula": "Ti6Ge5", "space_group": "Ibam", "property": "lattice thermal conductivity", "of": {"temperature_K": 300}, "method": {"name": "the phonons' Boltzmann equation with three-phonon, four-phonon and isotope scattering but none by electrons, and wave-like tunnelling between branches, on forces from r²SCAN", "program": "The DFT code, phono3py 4.13 and FourPhonon 1.3, with our own scripts for the force constants", "known_error": "In our test on six metals, against the lattice's part in published calculations that have the electrons' scattering, three came within 15% and three were about 2 to 4 times too high, and four carbides and nitrides that we checked for their high values were 4 to 9 times too high."}, "notes": ["The conductivity is a mean over directions, for the perfect lattice as it is at 0 K, whether or not that survives to this temperature.", "The force constants were fitted to the forces in 64 randomly displaced supercells, without the long-range forces of Born charges, which need a gap.", "In r²SCAN the crystal has no gap, or one of under 0.1 eV. Heat that electrons carry, which is most of a good metal's, is left out, and so is their scattering of phonons. In our test, InAs, InSb and black phosphorus, whose calculated gaps are under 0.1 eV, came within 13% of their measured conductivities. Cu, TiC and θ-TaN came within 15% of the lattice's part in published calculations that have that scattering, but W was 4 times as high. Al was about 2 to 3.5 times as high as published even without it. TiN, HfN, TaC and NbC, which were checked for their high values, were 4 to 9 times as high as published lattice parts.", "The strongest bonds set the cubic forces' share, which says little of a loosely held atom.", "The carriers' medians are weighted by the heat that each mode carries, and that of the free path needn't be the product of the other two. These medians follow whichever modes still carry the heat, so more scattering can raise them.", "Branches are counted from the lowest at each wavevector.", "The phonons' mesh has 270 wavevectors, and a listed mode's share of the heat is that of all its equivalent wavevectors together. The modes nearest Γ also stand for the longer waves that the mesh misses, so their shares, and those of the lowest frequencies, depend on the mesh.", "Tunnelling between branches is in the conductivity, and is left out of the shares of the heat and of the medians.", "The grains' walls are taken to scatter every phonon. The values by axis within one grain have the bulk crystal's tunnelling.", "An element's sites are numbered in the order in which the structure lists them.", "The heat capacity and the diffusivity too are the vibrations' alone.", "The supercells' electrons are smeared by 0.2 eV, which weakens any anomaly that comes from the Fermi surface.", "Wavevectors q are in the reciprocal axes of the conventional cell. After ≡ comes the shortest equivalent one."], "values": {"conductivity_W_per_m_K": 5.9, "conductivity_by_axis_W_per_m_K": {"a": 6.5, "b": 4.8, "c": 6.5}, "isotopically_pure_conductivity_W_per_m_K": 6.3, "conductivity_in_100_nm_grains_W_per_m_K": 4.2, "conductivity_by_axis_within_one_100_nm_grain_W_per_m_K": {"a": 4.4, "b": 3.4, "c": 4.7}, "frequency_below_which_heat_is_carried_in_100_nm_grains_cm-1": {"50%": 90, "90%": 209}, "percent_of_heat_by_the_lowest_three_branches_in_100_nm_grains": 58, "lattice_thermal_diffusivity_mm2_per_s": 2.5, "isochoric_heat_capacity_MJ_per_m3_K": 2.39, "heat_carriers": {"median_free_path_nm": 35, "median_speed_km_per_s": 3.4, "median_lifetime_ps": 11, "percent_of_heat_capacity_that_carries_half_the_heat": 0.96}, "frequency_below_which_heat_is_carried_cm-1": {"50%": 77, "90%": 192}, "percent_of_heat_by_frequency_cm-1": {"0 to 50": 22, "50 to 75": 27, "75 to 100": 23, "100 to 125": 9, "125 to 150": 4, "150 to 175": 3, "175 to 200": 3, "200 to 225": 3, "225 to 250": 2, "over 250": 4}, "percent_of_heat_by_branch": {"1": 21, "2": 22, "3": 27, "4": 4, "5": 2, "6": 2, "7 to 66": 23}, "modes_that_carry_the_most_heat": [{"branch": 3, "at": "q = (1/5, 0, 0)", "equivalent_wavevectors": 2, "frequency_cm-1": 55, "speed_km_per_s": 6.3, "lifetime_ps": 30, "percent_of_heat": 4.1}, {"branch": 3, "at": "q = (1/5, 1/3, 1/9)", "equivalent_wavevectors": 8, "frequency_cm-1": 80, "speed_km_per_s": 5.5, "lifetime_ps": 14, "percent_of_heat": 3.7}, {"branch": 3, "at": "q = (1/5, 1/3, 0)", "equivalent_wavevectors": 4, "frequency_cm-1": 69, "speed_km_per_s": 6.0, "lifetime_ps": 15, "percent_of_heat": 2.9}, {"branch": 3, "at": "q = (0, 1/3, 1/9)", "equivalent_wavevectors": 4, "frequency_cm-1": 59, "speed_km_per_s": 5.8, "lifetime_ps": 17, "percent_of_heat": 2.6}, {"branch": 3, "at": "q = (0, 0, 1/9)", "equivalent_wavevectors": 2, "frequency_cm-1": 45, "speed_km_per_s": 6.1, "lifetime_ps": 25, "percent_of_heat": 2.5}, {"branch": 3, "at": "q = (1/5, 0, 1/9)", "equivalent_wavevectors": 4, "frequency_cm-1": 70, "speed_km_per_s": 5.9, "lifetime_ps": 14, "percent_of_heat": 2.5}, {"branch": 3, "at": "q = (0, 1/3, 0)", "equivalent_wavevectors": 2, "frequency_cm-1": 45, "speed_km_per_s": 6.6, "lifetime_ps": 21, "percent_of_heat": 2.2}, {"branch": 1, "at": "q = (1/5, 1/3, 1/9)", "equivalent_wavevectors": 8, "frequency_cm-1": 48, "speed_km_per_s": 3.6, "lifetime_ps": 16, "percent_of_heat": 1.8}], "heat_capacity_weighted_anharmonic_linewidth_percent_of_frequency": 0.63, "cubic_forces_at_classical_thermal_displacements_percent_of_harmonic": 13, "four_phonon_percent_of_heat_carrying_phonons_scattering": 7, "tunnelling_percent_of_conductivity": 6}, "structure": {"cell": {"a": 7.933, "b": 16.88, "c": 5.21}, "sites": [["Ti", "8g", 0, 0.3086, 0.25], ["Ti", "8j", 0.1132, 0.142, 0], ["Ti", "8j", 0.242, 0.4372, 0], ["Ge", "4a", 0, 0, 0.25], ["Ge", "8j", 0.0974, 0.5678, 0], ["Ge", "8j", 0.2005, 0.7892, 0]], "relaxed_in": "r²SCAN", "starting_structure": "a measured one from the Crystallography Open Database"}, "ground_state": {"method": "r²SCAN", "program": "dft", "energy_above_hull_meV_per_atom": 15, "magnetic_order": "none"}, "notes_on_the_results": {"notes": ["The conductivity would be 8% higher without four-phonon scattering, and unchanged in the relaxation-time approximation.", "Our own correction for the longest sound waves, which phono3py's mesh samples poorly, gives 14% of the conductivity.", "Tunnelling isn't calculated again for the mean values without four-phonon scattering, with one isotope of each element and in grains, but is held at 0.33 W/(m K).", "By the fitted force constants, the lowest optical mode at Γ is 98 cm⁻¹, moving the atoms mostly along c, with 70% of its kinetic energy on Ge (54% on Ge3 and 15% on Ge2) and 30% on Ti (15% on Ti1 and 12% on Ti2); and the lowest mode of the waves that double the cell, at the zone-boundary point q = (0, 0, 1) ≡ (0, 1, 0), is 63 cm⁻¹, moving the atoms mostly along c, with 59% of its kinetic energy on Ge (44% on Ge3 and 15% on Ge2) and 41% on Ti (19% on Ti1 and 18% on Ti2).", "A separate calculation of its harmonic spectrum, by frozen waves, found no imaginary mode at its own wavevectors."]}, "run_times": {"this_property": ["Drawing of randomly displaced supercells: 2 s on 4 vCPUs (AMD EPYC).", "r²SCAN single point, 68 runs: from 43 s (66 atoms, 18 k-points) to 3.7 min (110 atoms, 40 k-points) on 16 vCPUs, summing to 1.9 h.", "phono3py and FourPhonon, phonon Boltzmann transport with three-phonon scattering and randomly sampled four-phonon processes, after a fit of force constants to given forces (22 atoms, 270 three-phonon q-points): 4.0 min on 16 vCPUs (AMD EPYC).", "Together these used 31 vCPU-hours."]}}